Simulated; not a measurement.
{"formula": "Mg2CoTa2O8", "space_group": "C2/c", "property": "refractive index and optical absorption", "method": {"name": "r²SCAN+U by independent particles, moved to HSE06's gap, without excitons, local fields, phonons or spin–orbit coupling", "program": "dft", "known_error": "We have no test on magnets, and in our tests on 54 other crystals with direct gaps over 1.2 eV, it missed the refractive index measured below the gap by 3% on average."}, "notes": ["In a magnet one shift for all transitions is crude, and those within an ion's own shell, which colour many such crystals, are missing.", "The onsets share the error of HSE06's gap. In our tests on 44 magnetic insulators of 3d metals, HSE06 missed the measured gap, mostly an edge of absorption, by 0.7 eV on average, and was usually too wide.", "The remaining notes are on the crystal's structure and ground state.", "In our tests on oxides, the gap in r²SCAN with a U missed measured ones by 0.5 eV on average, and was about as often too wide as too narrow.", "r²SCAN+U can choose the wrong magnetic order, or give one to a crystal that really has none."], "caution": "The crystal's structure or ground state is in some doubt; see the notes after the results.", "values": {"refractive_index_at_long_wavelengths": 1.99, "electronic_permittivity": 3.97, "refractive_index_at_589_nm": 2.03, "refractive_index_at_589_nm_by_polarisation": {"along b": 2.01, "at 38° from a": 2.02, "at 38° from c": 2.06}, "birefringence_at_long_wavelengths": 0.043, "birefringence_at_589_nm": 0.045, "abbe_number": 36, "onset_of_direct_absorption_at_1_per_μm_eV": 4.59, "onset_above_band_gap_eV": 0.25, "onset_of_direct_absorption_at_10_per_μm_eV": 5.61, "direct_absorption_at_589_nm_per_μm": 0, "efficiency_of_an_ideal_solar_cell_0.5_μm_thick_by_direct_absorption_percent": 0.0}, "structure": {"cell": {"a": 18.88, "b": 5.942, "c": 5.146, "beta": 89.99}, "sites": [["Mg", "8f", 0.228, 0.1421, 0.2459], ["Co", "4e", 0, 0.1453, 0.25], ["Ta", "8f", 0.1154, 0.3344, 0.7444], ["O", "8f", 0.0585, 0.1251, 0.5884], ["O", "8f", 0.0705, 0.3895, 0.0805], ["O", "8f", 0.1864, 0.3968, 0.4558], ["O", "8f", 0.1909, 0.1456, 0.8823]], "relaxed_in": "r²SCAN+U (U = 2.3 eV on Co)", "starting_structure": "a calculated one from the Materials Project"}, "ground_state": {"method": "r²SCAN+U", "program": "dft", "energy_above_hull_meV_per_atom": 17, "magnetic_order": "ferromagnetic", "kind_of_order_is_decided_in_this_method": false}, "notes_on_the_results": {"notes": ["Every transition is moved up by 0.97 eV, which makes the least direct gap 4.50 eV, as in HSE06. The band gap in HSE06 is 4.34 eV, and without phonons nothing is absorbed between the two.", "The transition across r²SCAN+U's least direct gap, at Γ, is weak: its Kane energy 2|p|²/m is 0.02 eV, as a mean over polarisations. That is summed over the 2 transitions within about 0.03 eV of the lowest. The first transition at that point whose mean Kane energy is 1 eV or more lies 1.76 eV higher.", "Some polarisation reaches 1 per μm at 4.54 eV, and at 4.96 eV all of them do, a spread of 0.43 eV. The first polarisation lies along b and the last nearly perpendicular to the bc plane, 90° apart. In between, the strongest absorption falls back to 1.5 per μm, at 4.67 eV.", "Up to 12 eV, the mean ε₂, smoothed by 0.1 eV, has peaks of 4.9 at 7.5 eV and 4.3 at 10.3 eV.", "The remaining notes are on the crystal's structure and ground state.", "The magnetic order is undecided, since the lowest states are too close to rank with confidence.", "The gap depends on the order: in r²SCAN+U and on the same k-points, another state, with opposed spins and no net moment, has a gap that is 0.10 eV wider."]}, "run_times": {"this_property": ["HSE06 single point with band energies (26 atoms, 25 k-points, bands at 6 k-points, spin-polarised): 71 s on 16 vCPUs (AMD EPYC).", "r²SCAN+U single point with independent-particle optics (26 atoms, 160 k-points, 212 bands, k·p interpolation between the k-points, spin-polarised): 1.8 min on 16 vCPUs (AMD EPYC).", "r²SCAN+U single point with independent-particle optics (26 atoms, 160 k-points, 1 k-point for the optics, 72 empty bands, spin-polarised): 93 s on 16 vCPUs (AMD EPYC).", "Together these used 73 vCPU-minutes."]}}